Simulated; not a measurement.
{"formula": "BaZnTe2O7", "space_group": "Ama2", "property": "surface energy and band edges", "of": {"face": "(0 1 1)", "terminations": ["Te, with Zn at 0.54 Å beneath it as cut", "Ba, with TeO2 at 0.28 Å beneath it as cut"]}, "method": {"name": "r²SCAN on a slab", "program": "dft"}, "notes": ["The cut breaks 8.4 Ba–O (2.83 to 2.84 Å), 4.2 Te–O (2.02 to 2.29 Å) and 4.2 Zn–O (2.08 Å) bonds per nm², for the two new faces together.", "The slab's two sides differ, so its energy and stress are their means, and any pair of numbers is in the order of the terminations.", "The slab is bare and stoichiometric. A learned potential (PET-OMat) chose its cut.", "The values leave out spin–orbit coupling.", "The remaining notes are on the crystal's structure and ground state.", "The gap of an oxide of Zn, Cd, In or tetravalent Sn in r²SCAN is often half the real one."], "caution": "Some of these results are doubtful; see the notes after them.", "values": {"mean_surface_energy_J_per_m2": null, "ionisation_energy_eV": null, "electron_affinity_eV": null}, "structure": {"cell": {"a": 5.56, "b": 15.405, "c": 7.323}, "sites": [["Ba", "4b", 0.25, 0.2105, 0], ["Zn", "4b", 0.25, 0.1152, 0.4838], ["Te", "4b", 0.25, 0.4223, 0.7385], ["Te", "4b", 0.25, 0.4266, 0.2547], ["O", "4a", 0, 0, 0.1287], ["O", "4b", 0.25, 0.3654, 0.4985], ["O", "4b", 0.25, 0.4841, 0.9669], ["O", "8c", 0.006, 0.1443, 0.6894], ["O", "8c", 0.0061, 0.3442, 0.8092]], "relaxed_in": "r²SCAN", "starting_structure": "a measured one from the Crystallography Open Database", "slab": {"atoms": 66, "thickness_A": 19.8, "surface_cell": {"a": 5.56, "b": 8.53, "gamma": 90.0}}}, "ground_state": {"method": "r²SCAN", "program": "dft", "energy_above_hull_meV_per_atom": 0, "magnetic_order": "none"}, "notes_on_the_results": {"notes": ["As cut, the slab has an electric field inside, from a polar cut or from charge that passes between its sides, and it wasn't relaxed. Another termination of this face needn't have one. Such a field tilts a slab's levels, and makes its energy depend on its thickness. So its figures are unreliable, and none is given as a value."], "on_the_method": {"known_error": "None applies, since it gives no value."}}, "run_times": {"this_property": ["The learned potential PET-OMat, first guess at the structure, which DFT may not use (22 atoms): 14 s on 4 vCPUs (AMD EPYC).", "The learned potential PET-OMat, screening and relaxations of candidate slabs, 5 runs (at most 128 atoms): from 71 s (1 face) to 9.6 min (13 faces) on 16 vCPUs, summing to 20 min.", "r²SCAN relaxation in a fixed cell, 2 runs (9 k-points, cell with vacuum): 26 s (44 atoms, 7 steps) and 39 s (66 atoms, 5 steps) on 16 vCPUs (AMD EPYC).", "r²SCAN single point, 7 runs: from 18 s (22 atoms, 48 k-points) to 55 s (44 atoms, 12 k-points, cell with vacuum) on 4 vCPUs (AMD EPYC), summing to 3.6 min.", "r²SCAN single point, 15 runs: from 28 s (66 atoms, 12 k-points, cell with vacuum) to 8.7 min (132 atoms, 30 k-points, cell with vacuum) on 16 vCPUs (AMD EPYC), summing to 38 min.", "r²SCAN single point with band energies (66 atoms, 12 k-points, bands at 22 k-points, cell with vacuum): 69 s on 16 vCPUs (AMD EPYC).", "r²SCAN single point with band energies, 2 runs (22 atoms, bands at 1 k-point): 13 s (32 k-points) and 20 s (36 k-points) on 4 vCPUs (AMD EPYC).", "HSE06 single point with band energies (22 atoms, 36 k-points, bands at 2 k-points): 51 s on 16 vCPUs (AMD EPYC).", "HSE06 single point (44 atoms, 6 k-points, cell with vacuum): 70 s on 16 vCPUs (AMD EPYC).", "Together these used 17 vCPU-hours.", "These runs were for 6 cuts of its faces together."]}}